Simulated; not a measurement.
{"material": "amorphous Zn₅₃Sn₃₉Ga₈ oxide", "family": "amorphous oxide semiconductors", "design": {"base": "Zn", "second": "Ga", "second_percent": 8, "third": "Sn", "third_percent": 39, "fourth": null, "fourth_percent": 0}, "nominal_atomic_percent": {"Ga": 3.29, "O": 58.85, "Sn": 16.05, "Zn": 21.81}, "method": "One cell of this glass, which learned potentials quenched from the melt and DFT then relaxed. One cell's values scatter about the glass's. Springs kept the hot anions from pairing. So fast a quench leaves more disorder than a real glass has, and the composition may really crystallise or unmix. VASP then calculated the cells in r²SCAN+rVV10 at one k-point, without spin. A learned potential proposes how the ions follow a strain or a field, and directions in which it slides are pinned. That can leave one cell's modulus a fifth too high. The moduli are Voigt's averages, an upper bound. Neighbours are counted within 1.32 times the cation's usual distance to its three nearest anions, and their means are over the cations. The mean bond length averages each kind of bond's median. The formation energy is from the elements' crystals and molecules, with no correction. The electrons' responses are plain r²SCAN's. The spectrum is of independent electrons on a finer mesh, with the empty bands raised by HSE06's shift. Tauc's line is fitted where α is 30,000 to 200,000 per cm, and no gap is given where it ends well below the cells' lowest transitions. The index is at 633 nm, from ε∞ in a finite field, with that spectrum's dispersion.", "check_against_measurements": {"summary": "Against measurements on dense films and bulk glasses of oxides and oxynitrides, this method's mean error, and its root-mean-square error in a change, were: density 1% low and 5% (45 cases); Young's modulus 18% low and 21% (29 cases); index 1% high and 3% (34 cases); dielectric constant κ 3% low and 37% (76 cases); Tauc gap 13% low and 23% (31 cases, and 1 with no value). Over amorphous materials of all sorts, they were 1% high and 2% for 50 bond lengths, and 1% high and 13% for 53 coordination numbers. No formation energy or thermal conductivity was compared.", "properties": {"density": {"bar": "met", "least_change_taken_as_resolved": "12%"}, "Young's modulus": {"bar": "missed, with an error in a change of 21% (23% among films), against a bar of 11% and 64% for predicting no change", "least_change_taken_as_resolved": "26%"}, "refractive index": {"bar": "missed, with an error in a change of 4.1% among films, against a bar of 3.5% and 19% for predicting no change", "least_change_taken_as_resolved": "7%"}, "dielectric constant κ": {"bar": "missed, with an error in a change of 37% (45% among films), against a bar of 15% and 90% for predicting no change", "least_change_taken_as_resolved": "57%"}, "mean bond length": {"bar": "missed, with an error in a change of 2.7% among films, against a bar of 2% and 22% for predicting no change", "least_change_taken_as_resolved": "4%"}, "mean coordination number": {"bar": "missed, with an error in a change of 13% (15% among films), against a bar of 10% and 69% for predicting no change", "least_change_taken_as_resolved": "17%"}}}, "atoms_in_the_cell": {"Ga": 2, "O": 57, "Sn": 16, "Zn": 22}, "density_g_per_cm3": 6.026, "youngs_modulus_gpa": 119.128, "mean_coordination": 4.875, "mean_bond_length_angstrom": 2.017, "formation_energy_ev_per_atom": -1.69, "bulk_modulus_gpa": 115.005, "shear_modulus_gpa": 44.874, "failures": [], "structure_from_the_learned_potential": {"cubic_cell_side_angstrom": 10.674, "positions_angstrom": {"Ga": [[2.969, 7.899, 2.861], [4.738, 5.599, 2.238]], "O": [[7.479, 6.583, 6.293], [1.01, 0.477, 6.411], [5.61, 0.146, 5.964], [0.035, 9.91, 9.397], [7.088, 9.105, 3.883], [0.801, 7.089, 9.984], [2.411, 8.395, 4.643], [8.814, 4.236, 7.34], [5.906, 8.069, 9.249], [8.558, 7.397, 9.122], [3.998, 1.606, 1.058], [3.16, 0.58, 4.409], [8.111, 4.247, 2.104], [10.649, 6.431, 7.03], [6.619, 9.834, 1.071], [0.635, 5.97, 4.548], [1.65, 10.536, 1.318], [4.883, 0.365, 9.408], [1.381, 7.799, 1.954], [4.814, 7.964, 5.884], [4.259, 3.084, 9.006], [6.111, 6.579, 3.324], [8.523, 0.284, 6.079], [2.885, 5.604, 6.805], [3.208, 4.513, 1.141], [0.83, 4.734, 9.047], [3.331, 6.095, 3.441], [5.295, 3.858, 2.686], [7.278, 7.346, 1.042], [7.973, 10.562, 9.599], [2.904, 3.265, 4.077], [8.712, 0.436, 3.372], [8.797, 4.639, 10.213], [0.822, 3.294, 6.468], [3.345, 6.01, 9.372], [3.533, 10.303, 7.312], [9.409, 2.1, 8.811], [10.287, 9.151, 4.628], [5.846, 1.397, 3.282], [8.689, 4.628, 4.769], [0.483, 1.747, 4.041], [6.641, 2.608, 0.145], [1.588, 8.357, 7.268], [6.758, 1.996, 7.96], [3.858, 2.445, 6.312], [6.39, 4.822, 8.173], [2.639, 9.365, 9.733], [1.838, 1.426, 8.989], [9.132, 7.175, 3.099], [5.249, 4.82, 5.523], [10.163, 1.901, 0.975], [4.342, 9.289, 3.17], [6.755, 2.701, 5.266], [4.322, 7.414, 1.416], [9.568, 9.173, 1.051], [5.584, 5.201, 0.435], [0.595, 4.839, 1.71]], "Sn": [[10.29, 4.76, 5.928], [7.123, 0.647, 4.715], [0.71, 7.769, 5.514], [0.938, 8.906, 0.29], [5.951, 8.368, 2.256], [1.974, 1.98, 5.367], [4.644, 3.352, 0.292], [7.8, 3.388, 8.999], [9.017, 9.146, 3.036], [1.772, 6.478, 8.209], [1.584, 10.277, 8.117], [3.945, 9.675, 5.378], [7.163, 4.564, 6.17], [4.875, 3.072, 4.527], [7.881, 8.738, 10.406], [4.822, 1.425, 7.734]], "Zn": [[7.924, 5.715, 3.362], [6.934, 2.753, 2.228], [6.983, 6.871, 8.107], [7.479, 5.477, 0.672], [4.047, 0.588, 2.662], [1.741, 5.252, 0.08], [4.797, 6.828, 10.258], [9.856, 5.994, 9.225], [0.61, 2.859, 8.464], [4.432, 9.231, 8.87], [9.761, 3.7, 1.21], [8.272, 0.677, 7.857], [4.246, 4.715, 7.94], [0.564, 1.113, 2.29], [2.784, 0.709, 10.541], [10.166, 0.443, 5.114], [6.37, 0.685, 10.568], [2.136, 4.466, 2.856], [9.786, 0.752, 10.229], [3.887, 6.3, 5.334], [6.543, 7.675, 5.128], [0.121, 6.435, 2.632]]}}, "structure_relaxed_by_dft": {"cubic_cell_side_angstrom": 10.655, "positions_angstrom": {"Ga": [[2.956, 7.895, 2.851], [4.718, 5.591, 2.227]], "O": [[7.472, 6.567, 6.272], [1.01, 0.471, 6.39], [5.598, 0.139, 5.959], [0.024, 9.884, 9.371], [7.077, 9.102, 3.876], [0.8, 7.068, 9.971], [2.397, 8.393, 4.634], [8.806, 4.232, 7.341], [5.908, 8.066, 9.225], [8.551, 7.384, 9.092], [3.987, 1.621, 1.064], [3.156, 0.592, 4.404], [8.109, 4.241, 2.113], [10.618, 6.42, 7.02], [6.616, 9.819, 1.074], [0.629, 5.953, 4.537], [1.668, 10.511, 1.324], [4.857, 0.357, 9.409], [1.366, 7.784, 1.946], [4.802, 7.945, 5.887], [4.25, 3.075, 8.991], [6.092, 6.576, 3.32], [8.505, 0.261, 6.065], [2.856, 5.587, 6.773], [3.205, 4.514, 1.145], [0.84, 4.719, 9.027], [3.314, 6.09, 3.433], [5.294, 3.852, 2.685], [7.263, 7.336, 1.034], [7.954, 10.544, 9.579], [2.898, 3.274, 4.078], [8.703, 0.455, 3.359], [8.784, 4.626, 10.197], [0.821, 3.281, 6.467], [3.359, 6.0, 9.337], [3.523, 10.283, 7.3], [9.388, 2.09, 8.798], [10.273, 9.134, 4.613], [5.835, 1.385, 3.274], [8.674, 4.601, 4.764], [0.476, 1.778, 4.037], [6.635, 2.607, 0.149], [1.585, 8.341, 7.256], [6.741, 1.986, 7.944], [3.85, 2.445, 6.309], [6.375, 4.811, 8.158], [2.63, 9.329, 9.711], [1.849, 1.415, 8.965], [9.102, 7.167, 3.091], [5.236, 4.805, 5.515], [10.156, 1.89, 0.978], [4.337, 9.28, 3.176], [6.748, 2.69, 5.263], [4.31, 7.419, 1.401], [9.556, 9.155, 1.04], [5.584, 5.196, 0.435], [0.589, 4.826, 1.707]], "Sn": [[10.276, 4.744, 5.921], [7.109, 0.641, 4.706], [0.707, 7.75, 5.507], [0.94, 8.887, 0.285], [5.938, 8.359, 2.25], [1.972, 1.986, 5.362], [4.64, 3.355, 0.292], [7.779, 3.376, 8.989], [9.002, 9.139, 3.026], [1.774, 6.469, 8.198], [1.572, 10.253, 8.097], [3.933, 9.656, 5.371], [7.15, 4.55, 6.166], [4.865, 3.06, 4.516], [7.872, 8.721, 10.375], [4.806, 1.417, 7.73]], "Zn": [[7.902, 5.707, 3.376], [6.933, 2.745, 2.232], [6.97, 6.854, 8.087], [7.483, 5.47, 0.686], [4.018, 0.583, 2.649], [1.738, 5.251, 0.085], [4.801, 6.816, 10.229], [9.832, 5.964, 9.18], [0.609, 2.844, 8.458], [4.423, 9.204, 8.842], [9.744, 3.69, 1.193], [8.261, 0.673, 7.836], [4.23, 4.697, 7.9], [0.583, 1.109, 2.298], [2.801, 0.707, 10.518], [10.145, 0.454, 5.096], [6.355, 0.684, 10.561], [2.116, 4.462, 2.859], [9.76, 0.744, 10.221], [3.883, 6.284, 5.319], [6.533, 7.671, 5.118], [0.106, 6.422, 2.618]]}}, "run_times": ["melt and quench on the learned potential PET-MAD-S 1.6, 6 runs (97 to 102 atoms): 5,207 to 7,100 s each on 4 vCPUs (Intel Xeon).", "r²SCAN+rVV10 relaxation in VASP, 6 runs (97 to 102 atoms): 607 to 1,470 s each on 16 vCPUs (AMD EPYC, Intel Xeon).", "r²SCAN response to a field in VASP, 4 runs (100 to 102 atoms): 1,426 to 1,924 s each on 16 vCPUs (Intel Xeon).", "r²SCAN+rVV10 force constants in VASP, 4 runs (100 to 102 atoms): 1,439 to 2,454 s each on 16 vCPUs (AMD EPYC, Intel Xeon).", "r²SCAN+rVV10 elastic constants in VASP, 6 runs (97 to 102 atoms): 2,375 to 3,921 s each on 16 vCPUs (AMD EPYC, Intel Xeon).", "HSE06 levels in VASP, 4 runs (100 to 102 atoms): 229 to 391 s each on 16 vCPUs (AMD EPYC, Intel Xeon).", "r²SCAN optical spectrum in VASP, 4 runs (100 to 102 atoms): 1,326 to 2,081 s each on 16 vCPUs (Intel Xeon).", "r²SCAN response to a field in VASP (again, by damped steps, as the Born charges had missed their sum rule) (102 atoms): 2,750 s on 16 vCPUs (Intel Xeon)."]}